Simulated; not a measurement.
{"formula": "Y4MgAg2Zn", "space_group": "R-3m", "property": "electric field gradients and quadrupole couplings", "method": {"name": "r²SCAN", "program": "dft", "known_error": "In our tests on 74 crystals, 83 quadrupole couplings of various elements lay typically 10% from the measured ones, and within 25% four times in five, though small ones can be far off."}, "notes": ["The gradients are for atoms at rest. Vzz is the tensor's principal value of largest size. A coupling is the size of eQVzz/h, for the isotope's tabulated quadrupole moment Q (Stone, IAEA, INDC(NDS)-0833, 2021). A site's number counts its element's sites in the structure's order."], "caution": "Some of these results are doubtful; see the notes after them.", "values": {"sites": {"Y1": {"Vzz_1e21_V_per_m2": -0.2, "asymmetry": 0.0}, "Y2": {"Vzz_1e21_V_per_m2": -0.49, "asymmetry": 0.0}, "Mg": {"Vzz_1e21_V_per_m2": -0.59, "asymmetry": 0.0, "isotope": "25Mg", "quadrupole_coupling_size_MHz": 2.84, "highest_NQR_line_MHz": 0.853}, "Ag": {"Vzz_1e21_V_per_m2": null}, "Zn": {"Vzz_1e21_V_per_m2": 2.05, "asymmetry": 0.0, "Vzz_axis": "along c (towards a neighbouring Y)", "isotope": "67Zn", "quadrupole_coupling_size_MHz": 6.05, "highest_NQR_line_MHz": 1.81}}}, "structure": {"cell": {"a": 5.173, "c": 25.323}, "sites": [["Y", "6c", 0, 0, 0.1307], ["Y", "6c", 0, 0, 0.3812], ["Mg", "3a", 0, 0, 0], ["Ag", "6c", 0, 0, 0.2574], ["Zn", "3b", 0, 0, 0.5]], "relaxed_in": "r²SCAN", "starting_structure": "a calculated one from the Alexandria database"}, "ground_state": {"method": "r²SCAN", "program": "dft", "energy_above_hull_meV_per_atom": 25, "magnetic_order": "none"}, "notes_on_the_results": {"notes": ["In 10²¹ V/m², Vzz comes out as +0.27 (asymmetry 0.00) at Ag. That isn't given as a value, since it changes much with the k-points.", "At Y1, Y2 and Mg, a coarser mesh of k-points may change the gradient by up to a quarter, or by 0.04 × 10²¹ V/m² where it is small."]}, "run_times": {"this_property": ["r²SCAN single point with electric field gradients (8 atoms, 2,048 k-points): 15 s on 16 vCPUs (AMD EPYC).", "r²SCAN single point with electric field gradients (8 atoms, 864 k-points): 19 s on 4 vCPUs (AMD EPYC).", "Together these used 5.3 vCPU-minutes."]}}